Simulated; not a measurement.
{"formula": "Zr4PtN2", "space_group": "Cmcm", "property": "plasma frequency and Fermi velocity", "method": {"name": "r²SCAN", "program": "The DFT code and BoltzTraP2 26.3.1", "known_error": "In our tests on 28 metals, its plasma frequencies missed the measured ones by 13% in the median and were mostly too high, most of all in the magnets Fe and FeSn, at 1.7 and 2.6 times the measured."}, "notes": ["BoltzTraP2 interpolated the bands from 1188 irreducible k-points. The sums over the Fermi surface are at 300 K, without spin–orbit coupling. The plasma frequency is Drude's, unscreened. All electrons are taken to have one mean free path λ, which isn't calculated. Correlations that make electrons heavier are left out."], "values": {"plasma_frequency_eV": 3.58, "rms_fermi_velocity_1e5_m_per_s": 4.02, "resistivity_times_mean_free_path_1e-16_ohm_m2": 16.0, "lowest_plasma_frequency_eV": 2.5, "highest_plasma_frequency_eV": 4.5, "resistivity_times_mean_free_path_along_best_axis_1e-16_ohm_m2": 10.5, "resistivity_times_mean_free_path_along_worst_axis_1e-16_ohm_m2": 29.1}, "structure": {"cell": {"a": 3.352, "b": 11.141, "c": 11.814}, "sites": [["Zr", "4a", 0, 0, 0], ["Zr", "4c", 0, 0.4236, 0.25], ["Zr", "8f", 0, 0.2645, 0.6063], ["Pt", "4c", 0, 0.1113, 0.25], ["N", "8f", 0, 0.3667, 0.0603]], "relaxed_in": "r²SCAN", "starting_structure": "a calculated one from the Alexandria database"}, "ground_state": {"method": "r²SCAN", "program": "dft", "energy_above_hull_meV_per_atom": 28, "magnetic_order": "none"}, "notes_on_the_results": {"notes": ["The plasma frequency is 4.50 eV along a, 3.47 along b and 2.50 along c, with a root mean square of 3.58. On their own k-mesh, these sums have 0.48 states per eV and atom at the Fermi level.", "The resistivity times λ is 10.5 × 10⁻¹⁶ Ω m² along a, 17.2 along b and 29.1 along c, with a harmonic mean of 16.0."]}, "run_times": {"this_property": ["r²SCAN single point with band energies, 7 runs (14 atoms, 192 k-points): from 14 s (bands at 68 k-points) to 57 s (bands at 1,188 k-points) on 16 vCPUs (AMD EPYC), summing to 3.2 min.", "BoltzTraP2, band interpolation and Boltzmann transport, 4 runs (14 atoms, 8 bands): from 4 s (68 irreducible k-points) to 12 s (1,188 irreducible k-points) on 4 vCPUs (AMD EPYC), summing to 25 s.", "Together these used 53 vCPU-minutes."]}}